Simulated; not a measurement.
{"formula": "Bi12TiO20", "space_group": "I23", "property": "thermal expansion", "method": {"name": "the quasi-harmonic approximation to first order (Grüneisen's relation), by finite displacements in r²SCAN", "program": "The DFT code for the forces and stresses, with our own scripts for the phonons and their sums", "known_error": "In our test of r²SCAN on 31 insulators without moments, mostly simple and all bonded in three dimensions, the mean coefficient near 300 K was typically 9% from the measured one, and nine in ten were within 20%."}, "notes": ["The phonons are frozen waves at one special wavevector, in a supercell of 66 atoms, with the crystal pulled and pushed by up to 0.8%.", "The modes and the stiffness are kept as at 0 K, so above 300 K a real crystal's coefficient usually rises further than these do.", "In our test, a finer set of wavevectors typically moved the Grüneisen parameter of a group of modes by under 0.1, but by up to 0.4, and its mean frequency by up to 6%.", "The listed modes are at the volume of 0 K, and their Grüneisen parameters are for pressure from all sides. A single mode's is less sure than a group's, above all at a low frequency.", "Left out are defects, melting and other changes of phase, and any anharmonicity beyond the modes' shift with strain.", "A mean coefficient is over the directions, and at one temperature unless a range is named. The bulk moduli are Reuss's bound. Those at 0 and 300 K are the static lattice's at those temperatures' volumes, so they have only the softening that comes from swelling. The modes are grouped by frequency, and their Grüneisen parameters are weighted by heat capacity. Those, the thermal pressures and any compliances are at the volume of 0 K with zero-point motion, and the mean coefficient is the thermal pressure over three times the modulus there.", "The vibrations are calculated without spin–orbit coupling, which can shift them with such heavy atoms.", "The remaining notes are on the crystal's structure and ground state.", "With spin–orbit coupling a gap in r²SCAN is usually too narrow, so it needn't be nearer the real one than the gap without."], "caution": "Some of these results are doubtful; see the notes after them.", "values": {"mean_linear_expansion_at_300_K_1e-6_per_K": 17.2, "mean_linear_expansion_by_temperature_1e-6_per_K": {"100 K": 13.2, "200 K": 16.1, "300 K": 17.2, "400 K": 17.7, "500 K": 18.0, "700 K": 18.2, "1000 K": 18.3, "1300 K": null}, "mean_linear_expansion_from_300_to_1000_K_1e-6_per_K": 18.0, "fully_quasi_harmonic_expansion_at_300_K_1e-6_per_K": null, "mean_gruneisen_parameter_at_300_K": 1.46, "mean_frequency_by_third_of_the_modes_cm-1": {"lowest": 78, "middle": 219, "highest": 502}, "gruneisen_parameter_by_third_of_the_modes": {"lowest": 2.3, "middle": 1.1, "highest": 0.5}, "part_of_mean_expansion_by_third_of_the_modes_1e-6_per_K": {"lowest": 10.8, "middle": 4.9, "highest": 1.5}, "thermal_pressure_at_300_K_MPa_per_K": 3.1, "zero_point_swelling_percent_of_volume": 0.58, "volume_at_300_K_Å3_per_atom": 16.45, "density_at_300_K_g_per_cm3": 8.8, "static_bulk_modulus_GPa": 62, "bulk_modulus_at_0_K_GPa": 60, "bulk_modulus_at_300_K_GPa": 57, "heat_capacity_at_constant_pressure_at_300_K_J_per_K_mol_atoms": 21.5, "specific_heat_at_300_K_J_per_g_K": 0.246, "calculated_wavevectors": [{"at": "H", "modes_as_cm-1_and_gruneisen_parameter": [[25, 11.0], [25, 11.0], [25, 11.0], [42, 2.5], [42, 2.5], [42, 2.5], [49, 1.0], [49, 1.0], [57, 2.4], [57, 2.4], [57, 2.4], [65, 0.8], [65, 0.8], [65, 0.8], [81, 1.6], [81, 1.6], [81, 1.6], [90, 1.6], [90, 1.6], [93, 1.7], [99, 2.0], [99, 2.0], [99, 2.0], [102, 0.9], [102, 0.9], [102, 0.9], [110, -0.1], [110, 0.9], [110, 0.9], [110, 0.9], [116, 1.1], [116, 1.1], [121, 2.3], [121, 2.3], [121, 2.3], [128, 2.5], [128, 2.5], [128, 2.5], [129, 0.8], [129, 0.8], [129, 0.8], [141, 1.0], [181, -0.47], [192, 1.54], [192, 1.54], [192, 1.54], [198, 1.15], [198, 1.15], [198, 1.15], [216, 1.4], [216, 1.4], [246, 0.37], [246, 0.37], [246, 0.37], [261, 1.06], [261, 1.06], [276, 1.08], [276, 1.08], [276, 1.08], [292, 0.7], [292, 0.7], [292, 0.7], [333, 0.71], [333, 0.71], [333, 0.71], [340, 0.76], [344, 1.02], [344, 1.02], [344, 0.6], [344, 0.6], [344, 0.6], [372, 0.64], [372, 0.64], [372, 0.64], [388, 0.78], [438, 0.81], [438, 0.81], [438, 0.81], [469, 0.56], [469, 0.56], [469, 0.56], [489, 0.82], [489, 0.82], [534, 0.2], [534, 0.2], [534, 0.2], [552, 0.15], [552, 0.15], [552, 0.15], [607, 0.14], [607, 0.14], [607, 0.14], [609, 0.2], [609, 0.2], [651, 0.02], [663, 0.48], [663, 0.48], [663, 0.48], [717, 0.44]]}]}, "measured": ["Measured: density 9.1 g/cm³ (sillenite, single crystal, pycnometry).", "Measured: volume 16.09 Å³/atom (293 K, diffraction)."], "structure": {"cell": {"a": 10.216}, "sites": [["Bi", "24f", 0.0159, 0.1769, 0.3189], ["Ti", "2a", 0, 0, 0], ["O", "8c", 0.1932, 0.1932, 0.1932], ["O", "8c", 0.3967, 0.3967, 0.3967], ["O", "24f", 0.0125, 0.3667, 0.7479]], "relaxed_in": "r²SCAN", "starting_structure": "a calculated one from the Materials Project"}, "ground_state": {"method": "r²SCAN", "program": "dft", "energy_above_hull_meV_per_atom": 0, "magnetic_order": "none"}, "notes_on_the_results": {"notes": ["The wavevectors were chosen by the learned potentials PET-OMAD and PET-MAD, which give 14.4 and 17.3 × 10⁻⁶/K for the mean coefficient at 300 K, on structures that the potentials relaxed and DFT didn't. To judge by them, this set may miss the mean coefficient by 1.0 × 10⁻⁶/K.", "By 1300 K its mean length has changed by over 1.7%, beyond which this first-order theory isn't trusted. At face value, and if the crystal stays solid, its mean coefficient is 18.4 × 10⁻⁶/K at 1300 K, which isn't counted as a result.", "The full quasi-harmonic approximation, which lets the crystal soften as it swells, gives 21.0 × 10⁻⁶/K, which differs by over 15%, and so isn't counted as a result. In our test on alkali halides it was 30 to 60% above measurement in PBEsol, and 10 to 25% in r²SCAN, while the first-order value was within 10% in both. Here the full approximation takes each frequency as a straight line in the strain. In our test on seven cubic crystals, a fifth to a third of its rise over the first-order value came from that simplification.", "Modes with a negative Grüneisen parameter cancel under 1% of what the rest adds to the mean coefficient.", "In DFT the crystal has no imaginary mode at the wavevectors that were calculated for these numbers, near the volume that zero-point motion gives it. It is stable throughout the zone in the learned potentials PET-OMAD, PET-MAD and PET-OMat, on structures that the potentials relaxed and DFT didn't.", "A separate calculation of its harmonic spectrum, by frozen waves, found no imaginary mode at its own wavevectors.", "The remaining notes are on the crystal's structure and ground state.", "The ground state's band edges weren't searched for again with spin–orbit coupling, so its gap with that may be too wide.", "Without spin–orbit coupling, a wide gap in r²SCAN of an oxide of Bi is typically within about 10% of the measured edge of absorption."]}, "run_times": {"this_property": ["The learned potential PET-OMAD, relaxation, and quasi-harmonic phonons in supercells (33-atom unit cell): 2.1 min on 16 vCPUs (AMD EPYC).", "The learned potential PET-MAD, relaxation, and quasi-harmonic phonons in supercells (33-atom unit cell): 2.5 min on 16 vCPUs (AMD EPYC).", "The learned potential PET-OMat, relaxation, and quasi-harmonic phonons in supercells (33-atom unit cell): 1.8 min on 16 vCPUs (AMD EPYC).", "r²SCAN single point, 22 runs (33 atoms, 4×4×4 k-mesh): 28 to 43 s each on 4 vCPUs (AMD EPYC), summing to 13 min.", "r²SCAN single point, 18 runs (66 atoms, 16 k-points): 55 s to 1.8 min each on 16 vCPUs, summing to 20 min.", "Together these used 8.0 vCPU-hours."]}}